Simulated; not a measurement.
{"formula": "TaV2Sb", "space_group": "P4_2/mmc", "property": "relaxed structure and formation energy", "method": {"name": "r²SCAN", "program": "dft", "known_error": "On magnetic metals in our tests, it missed measured formation enthalpies by 0.08 eV per atom and volumes by 2% on average. Its competing phases and elements may have used any of our builds. Put on one zero, their energies agreed within 0.13 meV per atom in nine of ten, but about one magnetic run in fifty ended in another state."}, "notes": ["A learned potential took the relaxation's first steps, and DFT finished it. No distortion of lower symmetry was looked for, except any that an order of spins or orbitals brings, so the crystal may be unstable against one.", "The values with spin–orbit coupling rest on a further run, with no atom moved and the spins started along c. All the others leave it out.", "The hull is built from a list of measured and predicted phases of these elements, in the same method. Most of those were relaxed by a learned potential and then loosely by DFT, which in a few left the potential's cell as it was.", "In our tests the cohesive energies of 22 transition metals missed by 0.4 eV per atom on average, and a compound carries its elements' errors in proportion.", "The states at the Fermi level are averaged over about 0.1 eV.", "The formation energy is relative to bcc Ta, bcc V and rhombohedral Sb.", "Our list of phases has no other structure of this formula, so none was compared."], "caution": "Some of these results are doubtful; see the notes after them.", "values": {"formation_energy_eV_per_atom": -0.17, "energy_above_hull_meV_per_atom": 70, "cohesive_energy_eV_per_atom": 5.13, "band_gap_eV": 0.0, "states_at_fermi_level_per_eV_per_atom": 0.35, "unenhanced_sommerfeld_coefficient_mJ_per_K2_per_mol_of_atoms": 0.82, "density_g_per_cm3": 10.4, "volume_Å3_per_atom": 16.15, "magnetic_order": "antiferromagnetic", "kind_of_order_is_decided_in_this_method": false, "net_moment_μB_per_formula_unit": 0.0, "formation_energy_with_spin_orbit_eV_per_atom": -0.169, "band_gap_with_spin_orbit_eV": 0.0, "states_at_fermi_level_with_spin_orbit_per_eV_per_atom": 0.34, "dimensions_of_bonding": 3, "is_polar": false, "nearest_neighbours_Å": {"V–V": 2.43, "Ta–Ta": 2.59, "V–Sb": 2.81}, "neighbours": {"Ta": "2 Ta at 2.59 Å, 4 Sb at 2.81 Å and 8 V at 3.06 Å", "V": "6 V (1 at 2.43, 1 at 2.57 and 4 at 3.16 Å), 4 Sb (2 at 2.81 and 2 at 2.86 Å) and 4 Ta at 3.06 Å", "Sb": "8 V (4 at 2.81 and 4 at 2.86 Å) and 4 Ta at 2.81 Å [icosahedron]"}, "lowest_mixture_of_other_formulas": [{"formula": "V3Sb", "space_group": "Pm-3n", "share_of_atoms": 0.667, "formation_energy_eV_per_atom": -0.278, "structure_is_from": "the Materials Project"}, {"formula": "Ta3Sb", "space_group": "Pm-3n", "share_of_atoms": 0.333, "formation_energy_eV_per_atom": -0.164, "structure_is_from": "the Materials Project"}], "energy_above_that_mixture_meV_per_atom": 70}, "structure": {"cell": {"a": 4.999, "c": 5.171}, "sites": [["Ta", "2e", 0, 0, 0.25], ["V", "4k", 0.2427, 0.5, 0.5], ["Sb", "2c", 0, 0.5, 0]], "relaxed_in": "r²SCAN", "before_relaxation": {"source": "a calculated one from the Open Quantum Materials Database", "space_group": "P4_2/mmc", "cell": {"a": 5.006, "c": 5.222}, "sites": [["Ta", "2e", 0, 0, 0.25], ["V", "4k", 0.2391, 0.5, 0.5], ["Sb", "2c", 0, 0.5, 0]]}}, "notes_on_the_results": {"notes": ["The magnetic order is undecided, since the lowest states are too close to rank with confidence. DFT often gives a metal weak moments that the real one lacks, so this one's may not be real."]}, "run_times": {"relaxation_and_ground_state": ["The learned potential PET-OMat, first guess at the structure, which DFT may not use (8 atoms): 7 s on 4 vCPUs (AMD EPYC).", "r²SCAN single point, 15 runs: from 6 s (8 atoms, 250 k-points, light settings) to 68 s (16 atoms, 128 k-points, spin-polarised, light settings) on 4 vCPUs (Intel Xeon), summing to 6.3 min.", "r²SCAN single point, 2 runs (spin-polarised): 18 s (16 atoms, 128 k-points, light settings) and 29 s (8 atoms, 686 k-points) on 16 vCPUs (Intel Xeon).", "r²SCAN relaxation, 2 runs (8 atoms, 288 k-points): 11 s (2 steps) and 17 s (6 steps) on 4 vCPUs (Intel Xeon).", "r²SCAN single point with band energies (8 atoms, 686 k-points, bands at 272 k-points, spin-polarised): 43 s on 16 vCPUs (Intel Xeon).", "r²SCAN single point with density of states (8 atoms, 128 k-points, 1,024-point k-mesh for the density of states, spin-polarised): 15 s on 16 vCPUs (Intel Xeon).", "r²SCAN+SOC single point with density of states (8 atoms, 128 k-points, 1,024-point k-mesh for the density of states): 63 s on 16 vCPUs (Intel Xeon).", "Together these used 72 vCPU-minutes."]}}